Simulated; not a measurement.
{"formula": "WCo3", "space_group": "P6_3/mmc", "property": "optical response and colour of a metal", "method": {"name": "r²SCAN", "program": "dft", "known_error": "In our tests on 21 metals, its reflectance near 633 nm missed the measured one by 4 percentage points in the median, but by 19 to 28 in copper, TiN and AuAl₂, and in an earlier test by 38 in VN."}, "notes": ["The spectrum is that of independent particles, without local fields or spin–orbit coupling. The free electrons' damping isn't calculated, but taken as 0.1 eV. The transitions between bands are smeared by 0.1 eV, and their lifetimes, which would smooth peaks and dips, are left out.", "A reflectance is a flat surface's at normal incidence, and the colour is that of its mirror reflection in daylight. They and ε are means over polarisations. The film is free-standing and has that mean ε, and the sunlight is AM1.5G. The sphere is far smaller than the wavelength, and a value for a range is a mean over photon energy.", "These are the figures of the magnetic order that is given, and can change much with that order. The plasma energy and colour can be far off if the moments are false. Its magnetic order, with its orbitals, has less symmetry than the structure, and so adds to any difference between polarisations. Domains, or warmth, would average that part out.", "The lowest plasmon is taken as the first energy at which ε₁ rises through zero with an ε₂ under 2, or under 5 if that zero is sharp. The strongest peak of energy loss can lie far higher. Over 8 eV ε₁ often grazes zero, so the plasmon can be many eV wide, and another zero could have counted. Its energy hasn't been tested against measurement.", "The remaining notes are on the crystal's structure and ground state.", "r²SCAN puts the magnetic metals Cr, Fe and Co too low in energy beside many of their compounds, so one that has been made can seem unstable, most of all where that element is among its competing phases.", "A non-collinear magnetic order, of which none was calculated, may be lower.", "r²SCAN can give a metal moments that are too large, or that the real one lacks, and can choose the wrong order."], "caution": "The crystal's structure or ground state is in some doubt; see the notes after the results.", "structure": {"cell": {"a": 5.071, "c": 4.131}, "sites": [["W", "2c", "1/3", "2/3", 0.25], ["Co", "6h", 0.8373, 0.6746, 0.25]], "relaxed_in": "r²SCAN", "starting_structure": "a measured one from the Crystallography Open Database"}, "values": {"unscreened_plasma_energy_of_free_electrons_eV": 2.46, "polarisation_of_plasmon_and_onset": "along c", "lowest_plasmon_eV": 10.83, "interband_onset_eV": null, "reflectance_percent": {"450 nm": 66, "550 nm": 63, "633 nm": 63, "650 nm": 63}, "permittivity_at_633_nm": {"ε1": 9.7, "ε2": 44}, "interband_ε2": {"0.5 eV": 39, "0.75 eV": 43, "1 eV": 56, "1.25 eV": 50, "1.5 eV": 48, "2 eV": 44, "3 eV": 32, "5 eV": 10}, "colour_CIELAB": {"L*": 84, "a*": 0, "b*": -2, "C*": 2}, "sunlight_absorbed_by_an_opaque_piece_percent": 36, "daylight_through_a_10_nm_film_percent": 9, "width_of_hyperbolic_range_eV": null, "absorption_of_a_small_sphere_in_water_um2_per_um3": {"400 to 700 nm": 6.5, "700 to 1350 nm": 2.3}, "mean_interband_ε2_from_800_to_2500_nm": 47}, "ground_state": {"method": "r²SCAN", "program": "dft", "energy_above_hull_meV_per_atom": 88, "magnetic_order": "antiferromagnetic"}, "notes_on_the_results": {"notes": ["The free electrons' plasma energy is 2.46 eV (2.4 across c and 2.5 along c). The plasmon is given for light polarised along c, where the crystal conducts best. That polarisation's ε₁ first rises through zero at 0.37 eV, but with an ε₂ of 44 that is too damped to count as a plasmon. The lowest zero that is sharp, or has little loss, is the plasmon at 10.83 eV.", "Up to 8 eV, the mean ε₂ of the transitions between bands has a local peak of 55 at 1.0 eV. For light polarised along c, the ε₂ of the transitions between bands is already over 1 at 0.3 eV, the lowest energy that is looked at, so no onset is given. A clear window, in which it stays under 1 just above the plasmon, is looked for only where the plasmon lies under 5 eV.", "At 633 nm, depending on the polarisation, it reflects 64% across c and 62% along c, a contrast of 3 points by the unrounded values.", "The absorption of a small sphere of it in water has no strong, clear peak between 0.5 and 5 eV, but rises to 47 μm² per μm³ by 5 eV. The sphere's plasmon needs ε₁ near −3.5 and a small ε₂.", "From 2.43 eV to 2.84 eV, ε₁ is negative for one polarisation and positive for another, and that is the widest of several such stretches. But to count as hyperbolic it has to be larger in size than ε₂ in both, and no such range is 0.05 eV wide. Within that stretch it comes nearest at 2.68 eV, where ε is −9.6 + 38i across c and 4.1 + 36i along c.", "The order of its spins splits polarisations that the structure makes alike, so its contrast between polarisations and any hyperbolic range may owe something to that order, and aren't given as values.", "The remaining notes are on the crystal's structure and ground state.", "Learned potentials relaxed some other structures of this formula and put them higher, and DFT didn't calculate them, so one may still be lower.", "In its magnetic order, a distortion strains the crystal by up to 0.6% and shifts atoms by up to 0.01 Å, which is averaged out in the structure that is given."]}, "run_times": {"this_property": ["r²SCAN single point with independent-particle optics (16 atoms, 448 k-points, 140 empty bands, spin-polarised): 3.0 h on 16 vCPUs (Intel Xeon)."]}}